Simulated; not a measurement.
{"formula": "AgFeOSe", "space_group": "P4/nmm", "property": "relaxed structure and formation energy", "method": {"name": "r²SCAN", "program": "dft", "known_error": "On compounds other than oxides and halides in our tests, it missed measured formation enthalpies by 0.06 eV per atom and volumes by 1.6% on average. Its competing phases and elements may have used any of our builds. Put on one zero, their energies agreed within 0.13 meV per atom in nine of ten, but about one magnetic run in fifty ended in another state."}, "notes": ["The hull is built from a list of measured and predicted phases of these elements, in the same method. Most of those were relaxed by a learned potential and then loosely by DFT, which in a few left the potential's cell as it was.", "In our tests the cohesive energies of 22 transition metals missed by 0.4 eV per atom on average, and a compound carries its elements' errors in proportion.", "Our list of phases has no other structure of this formula, so none was compared.", "Its gap is called direct or indirect in the zone of the magnetic cell, which is twice as large as the crystal's primitive cell and folds its bands.", "r²SCAN can choose the wrong magnetic order, or give one to a crystal that really has none."], "caution": "Some of these results are doubtful; see the notes after them.", "structure": {"origin_choice": 2, "cell": {"a": 3.813, "c": 9.371}, "sites": [["Ag", "2c", 0.25, 0.25, 0.3593], ["Fe", "2c", 0.25, 0.25, 0.9295], ["O", "2a", 0.75, 0.25, 0], ["Se", "2c", 0.25, 0.25, 0.6772]], "relaxed_in": "r²SCAN", "before_relaxation": {"source": "a calculated one from the Open Quantum Materials Database", "space_group": "Aem2", "cell": {"a": 9.337, "b": 5.445, "c": 5.433}, "sites": [["Ag", "4c", 0.3466, 0.25, 0], ["Fe", "4c", 0.0687, 0.25, 0.4651], ["O", "4a", 0, 0, 0.2155], ["Se", "4c", 0.3365, 0.25, 0.4996]]}}, "values": {"formation_energy_eV_per_atom": -0.782, "energy_above_hull_meV_per_atom": 63, "cohesive_energy_eV_per_atom": 4.01, "band_gap_eV": 0.06, "gap_is_direct": false, "least_direct_gap_eV": 0.66, "density_g_per_cm3": 6.31, "volume_Å3_per_atom": 17.03, "magnetic_order": "antiferromagnetic", "kind_of_order_is_decided_in_this_method": true, "net_moment_μB_per_formula_unit": 0.0, "dimensions_of_bonding": 3, "is_polar": false, "nearest_neighbours_Å": {"Fe–O": 2.02, "Fe–Se": 2.36, "Ag–Se": 2.72}, "neighbours": {"Ag": "5 Se (4 at 2.72 and 1 at 2.98 Å) [AgSe₅ square pyramid]", "Fe": "4 O at 2.02 Å and 1 Se at 2.36 Å [FeO₄Se square pyramid]", "O": "4 Fe at 2.02 Å", "Se": "1 Fe at 2.36 Å and 5 Ag (4 at 2.72 and 1 at 2.98 Å)"}, "shortest_distances_of_other_pairs_Å": {"Fe–Fe": 3.0, "Ag–Ag": 3.77, "Ag–Fe": 3.82}, "lowest_mixture_of_other_formulas": [{"formula": "Fe2O3", "space_group": "R-3c", "share_of_atoms": 0.417, "formation_energy_eV_per_atom": -1.688, "structure_is_from": "the Materials Project"}, {"formula": "AgFeSe2", "space_group": "Ibam", "share_of_atoms": 0.333, "formation_energy_eV_per_atom": -0.327, "structure_is_from": "our own calculations"}, {"formula": "Ag2Se", "space_group": "P2_12_12_1", "share_of_atoms": 0.25, "formation_energy_eV_per_atom": -0.132, "structure_is_from": "the Materials Project"}], "energy_above_that_mixture_meV_per_atom": 63}, "notes_on_the_results": {"notes": ["DFT reaches this structure both by itself and after a learned potential has taken the relaxation's first steps. No distortion of lower symmetry was looked for, except any that an order of spins or orbitals brings, so the crystal may be unstable against one.", "In a separate calculation of its elastic constants at 0 K, a strain lowered the structure's energy, so it came out mechanically unstable. These values are for it undistorted.", "The crystal's relaxation began in space group Aem2 with 8 atoms in the primitive cell, and ended within 0.03 Å of the higher symmetry of space group P4/nmm.", "Through its 5 Se, Ag shares edges with 8 Ag, and corners with 4 Ag (Ag–Se–Ag 166°) and 5 Fe. Through its 4 O and 1 Se, Fe shares edges with 4 Fe, and corners with 5 Ag and 4 Fe (Fe–O–Fe 142°).", "The formation energy is relative to fcc Ag, ferromagnetic bcc Fe, O₂ molecules and trigonal Se.", "Without a U, the gap in r²SCAN of a compound with moments on an open d shell can be several times too narrow."]}, "run_times": {"relaxation_and_ground_state": ["The learned potential PET-OMat, first guess at the structure, which DFT may not use (8 atoms): 9 s on 4 vCPUs (AMD EPYC).", "r²SCAN single point, 7 runs (8 atoms): from 14 s (300 k-points, light settings) to 39 s (400 k-points, spin-polarised, light settings) on 4 vCPUs (AMD EPYC), summing to 3.1 min.", "r²SCAN single point, 7 runs (spin-polarised, light settings): from 14 s (8 atoms, 300 k-points) to 63 s (32 atoms, 96 k-points) on 16 vCPUs (AMD EPYC), summing to 3.5 min.", "r²SCAN relaxation, 6 runs (spin-polarised): from 22 s (16 atoms, 150 k-points, 3 steps) to 44 s (8 atoms, 648 k-points, 6 steps) on 16 vCPUs (AMD EPYC), summing to 3.2 min.", "r²SCAN relaxation (8 atoms, 100 k-points, spin-polarised, 4 steps): 29 s on 4 vCPUs (AMD EPYC).", "r²SCAN single point with band energies, 3 runs (16 atoms, 336 k-points, spin-polarised): from 31 s (bands at 7 k-points) to 74 s (bands at 168 k-points) on 16 vCPUs (AMD EPYC), summing to 2.3 min.", "Together these used 2.7 vCPU-hours."]}}